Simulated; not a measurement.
{"material": "amorphous Hf₆₂Sr₃₈ oxynitride with 20% N", "nominal_atomic_percent": {"Hf": 25.07, "N": 11.91, "O": 47.65, "Sr": 15.37}, "how_its_cells_were_made": "The learned potential PET-MAD-S 1.6 cooled 6 melts of about 100 atoms (starting temperature 4400 to 4500 K) at 98 to 99 K/ps, with its pressure corrected to DFT's, to 45% of their starting temperature, and then to 300 K in a few ps. VASP, in r²SCAN+rVV10 without spin, then relaxed each glass's atoms and volume at 0 K. Springs kept the hot anions from pairing. So fast a quench leaves more disorder than a real glass has, and the composition may really crystallise or unmix.", "cells": 6, "density": {"method": "The volume that VASP's r²SCAN+rVV10 gave after the learned potential's quench.", "known_error": "It was 4% from the measured density (root mean square) in 45 oxide glasses and dense films.", "g_per_cm3": 7.48}, "thermal_conductivity": {"method": "Calculated by the harmonic theory of Allen and Feldman, in r²SCAN+rVV10 without spin, by our plane-wave PAW DFT code. That relaxed each cell's atoms again at its volume, to 0.003 eV/Å, and found its force constants by perturbation theory, at 500 eV and Γ. They were interpolated to 4×4×4 wavevectors, with the long-ranged forces of the Born charges. A mode's diffusivity sums its couplings to the others by the heat flux, and we gave that sum's delta function a Gaussian's standard deviation of 0.91 to 0.96 meV, which is four spacings of the lower half of the modes. The modes have Bose–Einstein statistics, and the structure is frozen at every temperature. Anharmonicity, the long free paths of sound waves, any electrons' heat and a film's interfaces are left out.", "known_error": "It usually reads low, and it failed its check on films. For about 55 bulk oxide glasses at room temperature, it gave a median 0.8 of the measured value, and 0.65 to 1.1 for eight in ten. About a quarter of those were measured as diffusivities, which we multiplied by our own heat capacities. For 19 oxide and nitride films the median was 0.8 too, but that range was 0.5 to 1.6, and it predicted the changes between one laboratory's films no better than assuming none. In–Zn and In–Ga–Zn oxides read 0.45 to 0.75, and no oxide of Hf or Zr could be checked. Other temperatures are nearly unchecked, and the cold values can be much lower still, as Si₃N₄'s was at 100 K.", "numerical_tests": "In tests on three to fourteen oxide cells each, other k-points, a higher cutoff or HSE06 moved the value at 300 K by under 2%. Twice the atoms moved Al₂O₃'s by 2%, and SiO₂'s by −1 ± 8%. VASP's force constants, with our own sum, agreed within 3% in two cells.", "at_300_k_w_per_m_k": 0.667, "its_standard_error_over_the_cells": 0.009, "by_cell_at_300_k_w_per_m_k": {"1": 0.663, "2": 0.708, "3": 0.661, "4": 0.673, "5": 0.658, "6": 0.638}, "thermal_diffusivity_at_300_k_mm2_per_s": 0.304, "by_temperature_w_per_m_k": {"100 K": 0.382, "150 K": 0.493, "200 K": 0.572, "250 K": 0.628, "300 K": 0.667, "400 K": 0.715, "500 K": 0.741, "600 K": 0.757}}, "minimum_thermal_conductivity": {"method": "Cahill and Pohl's formula, for comparison, with the speeds of sound from Voigt's averages of VASP's r²SCAN+rVV10 elastic constants. For those a learned potential proposed how the ions follow a strain.", "known_error": "For about 75 oxides and nitrides, the value at 300 K was a median 1.0 times the measured one, and 0.7 to 1.6 for eight in ten. Such cells' Young's moduli average about a fifth under the measured ones, so the speeds are probably a tenth low.", "longitudinal_and_transverse_speeds_km_per_s": [4.32, 2.28], "at_300_k_w_per_m_k": 0.75, "at_high_temperature_w_per_m_k": 0.81}, "thermodynamics": {"method": "Our harmonic sums over the same r²SCAN+rVV10 modes of our DFT code, at constant volume.", "known_error": "They weren't checked against measurements. They leave out anharmonicity, expansion, the glass transition and the configurational entropy.", "heat_capacity_j_per_g_k": {"100 K": 0.141, "150 K": 0.198, "200 K": 0.241, "250 K": 0.271, "300 K": 0.293, "400 K": 0.321, "500 K": 0.336, "600 K": 0.346}, "vibrational_entropy_at_300_k_j_per_k_and_mole_of_atoms": 23.3, "zero_point_energy_mev_per_atom": 60.2}, "vibrations": {"method": "Our sums over the same harmonic r²SCAN+rVV10 modes and Allen–Feldman diffusivities of our DFT code, with the cells pooled. A participation ratio is 1 where all atoms share a mode's energy equally.", "known_error": "They weren't checked against measurements. In four cells of various glasses, VASP's wavenumbers agreed within about 5 cm⁻¹ (root mean square). So small a cell describes the lowest band poorly, and overstates a localised mode's participation ratio.", "columns": ["per cent of the modes", "their mean diffusivity in mm²/s", "per cent of the conductivity at 300 K", "their mean participation ratio at Γ", "per cent of the infrared intensity at Γ, by the Born charges of every cell"], "by_wavenumber_per_cm": {"0 to 50": [2.8, 0.705, 8.0, 0.24, 0.2], "50 to 100": [11.0, 0.441, 19.9, 0.27, 1.0], "100 to 150": [13.1, 0.363, 19.2, 0.29, 1.9], "150 to 200": [10.6, 0.285, 11.8, 0.31, 3.4], "200 to 250": [8.1, 0.195, 6.0, 0.31, 4.4], "250 to 300": [6.4, 0.204, 4.7, 0.26, 10.1], "300 to 350": [6.7, 0.242, 5.5, 0.25, 15.3], "350 to 400": [6.2, 0.27, 5.3, 0.25, 13.3], "400 to 450": [6.3, 0.259, 4.8, 0.25, 10.7], "450 to 500": [5.7, 0.254, 4.0, 0.22, 10.5], "500 to 550": [6.1, 0.237, 3.6, 0.22, 9.8], "550 to 600": [5.2, 0.263, 3.1, 0.22, 9.7], "600 to 650": [3.1, 0.248, 1.6, 0.2, 4.2], "650 to 700": [3.0, 0.232, 1.3, 0.19, 1.6], "700 to 750": [2.9, 0.161, 0.8, 0.15, 1.8], "750 to 800": [1.9, 0.09, 0.3, 0.07, 1.3], "800 to 850": [0.8, 0.037, 0.0, 0.04, 0.8], "850 to 900": [0.2, 0.012, 0.0, 0.02, 0.1]}}, "dielectric_response": {"method": "Perturbation theory in r²SCAN+rVV10 by our DFT code, on a shifted 2×2×2 mesh, with the ions' part from the harmonic modes at Γ. One soft mode can dominate that part in a cell, so these are medians over every cell.", "known_error": "These weren't themselves checked against measurements. In 356 oxide cells both constants were a median 2% above those of a method in VASP, whose static constant erred by about 25% against measured oxides. That one was 1.6 to 1.8 times too high for five of nine films with much La or Zr, and only 0.4 to 0.6 of the four highest measured constants, those of Nb₂O₅, SrTa₂O₆, LaLuO₃ and a bismuth borate.", "electronic_dielectric_constant": 4.21, "static_dielectric_constant": 16.7, "mean_born_charges_e": {"Hf": 4.4, "N": -2.95, "O": -2.41, "Sr": 2.59}}, "run_times": ["r²SCAN+rVV10 relaxation, perturbation theory with a field and Allen–Feldman sums in our DFT code, 6 runs (99 to 104 atoms): 805 to 1,127 s each on 16 vCPUs (AMD EPYC)."]}